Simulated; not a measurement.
{"formula": "ZnPtF6", "space_group": "P-31c", "property": "lattice thermal conductivity", "of": {"temperature_K": 600}, "method": {"name": "the phonons' Boltzmann equation with three-phonon, four-phonon and isotope scattering, and wave-like tunnelling between branches, on forces from r²SCAN", "program": "The DFT code, phono3py 4.13 and FourPhonon 1.3, with our own scripts for the force constants", "known_error": "In our test of r²SCAN near 300 K on 7 crystals with such strongly damped phonons, it was typically a factor of 1.4 from the measured value, and mostly too low."}, "notes": ["The crystal is taken as perfectly ordered, and any mixing of its elements on one kind of site, as in a solid solution, would usually lower the conductivity, and greatly if their masses differ widely.", "The conductivity is a mean over directions, for the perfect lattice as it is at 0 K, whether or not that survives to this temperature.", "The force constants were fitted to the forces in 84 randomly displaced supercells, with Born charges found by perturbation theory with r²SCAN.", "The strongest bonds set the cubic forces' share, which says little of a loosely held atom.", "The carriers' medians are weighted by the heat that each mode carries, and that of the free path needn't be the product of the other two. These medians follow whichever modes still carry the heat, so more scattering can raise them.", "Branches are counted from the lowest at each wavevector.", "The phonons' mesh has 405 wavevectors, and a listed mode's share of the heat is that of all its equivalent wavevectors together. The modes nearest Γ also stand for the longer waves that the mesh misses, so their shares, and those of the lowest frequencies, depend on the mesh. The four-phonon rates are sampled at random, so the lifetime and share of a mode that is scattered mostly that way can be far off.", "Tunnelling between branches is in the conductivity, and is left out of the shares of the heat and of the medians.", "Wavevectors q are in the reciprocal axes of the conventional cell.", "The values leave out spin–orbit coupling.", "The remaining notes are on the crystal's structure and ground state.", "In our tests on compounds of Rh, Ir, Pd, Pt or Au with oxygen or a halogen, the gap in r²SCAN was typically 30 to 50% narrower than HSE06's, which may itself be too wide.", "With spin–orbit coupling a gap in r²SCAN is usually too narrow, so it needn't be nearer the real one than the gap without."], "caution": "Some of these results are doubtful; see the notes after them.", "values": {"conductivity_W_per_m_K": 2.7, "conductivity_by_axis_W_per_m_K": {"a": 2.3, "b": 2.3, "c": 3.4}, "isotopically_pure_conductivity_W_per_m_K": 2.7, "conductivity_in_100_nm_grains_W_per_m_K": 2.3, "conductivity_by_axis_within_one_100_nm_grain_W_per_m_K": {"a": 2.0, "b": 2.0, "c": 3.0}, "frequency_below_which_heat_is_carried_in_100_nm_grains_cm-1": {"50%": 58, "90%": 169}, "percent_of_heat_by_the_lowest_three_branches_in_100_nm_grains": 64, "lattice_thermal_diffusivity_mm2_per_s": 0.82, "isochoric_heat_capacity_MJ_per_m3_K": 3.23, "heat_carriers": {"median_free_path_nm": 10, "median_speed_km_per_s": 2.0, "median_lifetime_ps": 4.8, "percent_of_heat_capacity_that_carries_half_the_heat": 1.5}, "frequency_below_which_heat_is_carried_cm-1": {"50%": 51, "90%": 156}, "percent_of_heat_by_frequency_cm-1": {"0 to 25": 15, "25 to 50": 32, "50 to 75": 26, "75 to 100": 11, "100 to 125": 3, "125 to 150": 2, "150 to 175": 3, "175 to 200": 2, "200 to 225": 1, "over 225": 5}, "percent_of_heat_by_branch": {"1": 27, "2": 19, "3": 23, "4": 6, "5": 7, "6": 4, "7 to 48": 15}, "modes_that_carry_the_most_heat": [{"branch": 3, "at": "q = (1/9, 0, 0)", "equivalent_wavevectors": 6, "frequency_cm-1": 29, "speed_km_per_s": 3.2, "lifetime_ps": 17, "percent_of_heat": 4.8}, {"branch": 1, "at": "q = (1/9, 0, 0)", "equivalent_wavevectors": 6, "frequency_cm-1": 16, "speed_km_per_s": 1.9, "lifetime_ps": 41, "percent_of_heat": 4.1}, {"branch": 1, "at": "q = (1/9, 0, 1/5)", "equivalent_wavevectors": 12, "frequency_cm-1": 20, "speed_km_per_s": 1.8, "lifetime_ps": 27, "percent_of_heat": 4.0}, {"branch": 3, "at": "q = (1/9, 0, 1/5)", "equivalent_wavevectors": 12, "frequency_cm-1": 45, "speed_km_per_s": 3.9, "lifetime_ps": 5.7, "percent_of_heat": 3.9}, {"branch": 2, "at": "q = (1/9, 0, 1/5)", "equivalent_wavevectors": 12, "frequency_cm-1": 25, "speed_km_per_s": 2.3, "lifetime_ps": 13, "percent_of_heat": 3.3}, {"branch": 3, "at": "q = (0, 0, 1/5)", "equivalent_wavevectors": 2, "frequency_cm-1": 28, "speed_km_per_s": 3.9, "lifetime_ps": 19, "percent_of_heat": 2.4}, {"branch": 2, "at": "q = (1/9, 0, 0)", "equivalent_wavevectors": 6, "frequency_cm-1": 22, "speed_km_per_s": 2.5, "lifetime_ps": 12, "percent_of_heat": 2.1}, {"branch": 1, "at": "q = (1/9, 0, 2/5)", "equivalent_wavevectors": 12, "frequency_cm-1": 34, "speed_km_per_s": 2.4, "lifetime_ps": 9.4, "percent_of_heat": 2.0}], "heat_capacity_weighted_anharmonic_linewidth_percent_of_frequency": 5.9, "cubic_forces_at_classical_thermal_displacements_percent_of_harmonic": 24, "four_phonon_percent_of_heat_carrying_phonons_scattering": 16, "tunnelling_percent_of_conductivity": 19}, "structure": {"cell": {"a": 4.908, "c": 9.3}, "sites": [["Zn", "2c", "1/3", "2/3", 0.25], ["Pt", "2b", 0, 0, 0], ["F", "12i", 0.0086, 0.3262, 0.1223]], "relaxed_in": "r²SCAN", "starting_structure": "a calculated one from the Alexandria database"}, "ground_state": {"method": "r²SCAN", "program": "dft", "energy_above_hull_meV_per_atom": 5, "magnetic_order": "none"}, "notes_on_the_results": {"notes": ["The conductivity would be 16% higher without four-phonon scattering, and unchanged in the relaxation-time approximation.", "Our own correction for the longest sound waves, which phono3py's mesh samples poorly, gives 9% of the conductivity.", "The grains' walls are taken to scatter every phonon. The conductivity in grains includes 0.52 W/(m K) of tunnelling, which was calculated again with the walls' scattering added to the modes' widths. The values by axis within one grain include tunnelling.", "Tunnelling isn't calculated again for the mean values without four-phonon scattering and with one isotope of each element, but is held at 0.52 W/(m K).", "By the fitted force constants, the lowest optical mode at Γ is 79 cm⁻¹, moving the atoms mostly perpendicular to c, with 67% of its kinetic energy on Pt and 33% on F; and the lowest mode of the waves that double the cell, at A, is 45 cm⁻¹, moving the atoms mostly perpendicular to c, with 52% of its kinetic energy on Pt, 33% on F and 15% on Zn. A mode can be low because its atoms are heavy, so these shares needn't show which atom is held most loosely.", "At 600 K its phonons are strongly damped. Heat then also shifts their frequencies, which is left out, and can change the value by a third or more.", "A separate calculation of its harmonic spectrum, by frozen waves, found no imaginary mode at its own wavevectors.", "The remaining notes are on the crystal's structure and ground state.", "The crystal lies 5 meV per atom above another structure of this formula, a measured one (COD 1536605) in space group R-3."]}, "run_times": {"this_property": ["Drawing of randomly displaced supercells: 2 s on 4 vCPUs (AMD EPYC).", "r²SCAN single point, 72 runs: from 6 s (80 atoms, 4 k-points) to 20 s (80 atoms, 6 k-points) on 16 vCPUs (AMD EPYC), summing to 12 min.", "r²SCAN single point, 16 runs (48 atoms): from 12 s (6 k-points) to 18 s (2×2×2 k-mesh) on 4 vCPUs (AMD EPYC), summing to 4.0 min.", "r²SCAN DFPT permittivity and Born charges with their ground state (16 atoms, 75 k-points, further k-points of its own for the field's response): 15 s on 16 vCPUs (AMD EPYC).", "phono3py and FourPhonon, phonon Boltzmann transport with three-phonon scattering and randomly sampled four-phonon processes, after a fit of force constants to given forces (16 atoms, 405 three-phonon q-points): 2.8 min on 16 vCPUs (Intel Xeon).", "Together these used 4.3 vCPU-hours."]}}